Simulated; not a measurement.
{"formula": "LaBiSb", "space_group": "Cmce", "property": "Bader charges", "method": {"name": "r²SCAN+rVV10, with Bader's analysis of the density", "program": "our DFT code", "known_error": "In our tests on over 100 crystals, our DFT code's and VASP's mean charges of an element differed by 0.01 e in the median, and by about 0.3 e at most, in perchlorates, where our DFT code's match a calculation with all the electrons."}, "notes": ["A Bader charge is not an oxidation state: in a salt it's usually smaller, and in an alloy it also counts how the atoms share the space.", "Our own script averages the atoms' charges, and gives any maximum of the density on a bond between two like atoms of a non-metal or metalloid to those atoms.", "Electrons between the atoms, as in an electride, count as an atom's unless the density has a maximum there.", "The values leave out spin–orbit coupling."], "values": {"mean_charges_e": {"La": 1.51, "Bi": -0.48, "Sb": -1.03}, "mean_basin_volumes_Å3": {"La": 24.1, "Bi": 34.0, "Sb": 37.7}}, "structure": {"cell": {"a": 6.438, "b": 6.342, "c": 18.781}, "sites": [["La", "8f", 0, 0.135, 0.1054], ["Bi", "8e", 0.25, 0.3655, 0.25], ["Sb", "8f", 0, 0.1273, 0.4373]], "relaxed_in": "r²SCAN+rVV10", "starting_structure": "a calculated one, made by putting other elements into a structure from the Materials Project or the Crystallography Open Database and relaxing it with the learned potential PET-OMat"}, "ground_state": {"method": "r²SCAN+rVV10", "program": "our DFT code", "energy_above_hull_meV_per_atom": 27, "magnetic_order": "none"}, "run_times": {"this_property": ["Our DFT code, r²SCAN+rVV10 single point with Bader charges (12 atoms, 256 k-points): 22 s on 16 vCPUs (AMD EPYC)."]}}